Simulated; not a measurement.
{"formula": "Sr3Mg2Sn4", "space_group": "C2/m", "property": "electric field gradients and quadrupole couplings", "method": {"name": "r²SCAN", "program": "dft", "known_error": "In our tests on 74 crystals, 83 quadrupole couplings of various elements lay typically 10% from the measured ones, and within 25% four times in five, though small ones can be far off."}, "notes": ["The gradients are for atoms at rest. Vzz is the tensor's principal value of largest size. A coupling is the size of eQVzz/h, for the isotope's tabulated quadrupole moment Q (Stone, IAEA, INDC(NDS)-0833, 2021). A site's number counts its element's sites in the structure's order.", "Spin–orbit coupling is left out, which can move the gradients at and beside Sn. In our tests it moved some heavy elements' by next to nothing, and Bi's in Bi₂Se₃ by over half."], "caution": "Some of these results are doubtful; see the notes after them.", "structure": {"cell": {"a": 12.773, "b": 4.773, "c": 9.424, "beta": 105.46}, "sites": [["Sr", "2a", 0, 0, 0], ["Sr", "4i", 0.3881, 0, 0.299], ["Mg", "4i", 0.3021, 0, 0.6274], ["Sn", "4i", 0.0799, 0, 0.404], ["Sn", "4i", 0.2915, 0, 0.9335]], "relaxed_in": "r²SCAN", "starting_structure": "a calculated one from the Alexandria database"}, "values": {"sites": {"Sr1": {"Vzz_1e21_V_per_m2": -1.77, "asymmetry": 0.58, "isotope": "87Sr", "quadrupole_coupling_size_MHz": 13.0, "highest_NQR_line_MHz": 2.11}, "Sr2": {"Vzz_1e21_V_per_m2": 3.29, "asymmetry": 0.15, "isotope": "87Sr", "quadrupole_coupling_size_MHz": 24.2, "highest_NQR_line_MHz": 4.03}, "Mg": {"Vzz_1e21_V_per_m2": 0.5, "asymmetry": 0.62, "Vzz_axis": "at 85° to its shortest bond (to Sn)", "isotope": "25Mg", "quadrupole_coupling_size_MHz": 2.38, "highest_NQR_line_MHz": 0.672}, "Sn1": {"Vzz_1e21_V_per_m2": 22.8, "asymmetry": 0.16}, "Sn2": {"Vzz_1e21_V_per_m2": -23.2, "asymmetry": 0.29}}}, "ground_state": {"method": "r²SCAN", "program": "dft", "energy_above_hull_meV_per_atom": 18, "magnetic_order": "none"}, "notes_on_the_results": {"notes": ["At Sr1, Sr2, Sn1 and Sn2, a coarser mesh of k-points may change the gradient by up to a quarter, or by 0.04 × 10²¹ V/m² where it is small."]}, "run_times": {"this_property": ["r²SCAN single point with electric field gradients, 2 runs (9 atoms): 18 s (768 k-points) and 36 s (1,600 k-points) on 16 vCPUs (AMD EPYC)."]}}